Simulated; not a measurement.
{"formula": "Mg8PtSi2", "space_group": "C2/m", "property": "plasma frequency and Fermi velocity", "method": {"name": "r²SCAN", "program": "The DFT code and BoltzTraP2 26.3.1", "known_error": "In our tests on 28 metals, its plasma frequencies missed the measured ones by 13% in the median and were mostly too high, most of all in the magnets Fe and FeSn, at 1.7 and 2.6 times the measured."}, "notes": ["BoltzTraP2 interpolated the bands from 783 irreducible k-points. The sums over the Fermi surface are at 300 K, without spin–orbit coupling. The plasma frequency is Drude's, unscreened. All electrons are taken to have one mean free path λ, which isn't calculated. Correlations that make electrons heavier are left out."], "structure": {"cell": {"a": 15.771, "b": 4.428, "c": 6.605, "beta": 113.05}, "sites": [["Mg", "4i", 0.0922, 0, 0.4391], ["Mg", "4i", 0.1628, 0, 0.9425], ["Mg", "4i", 0.3109, 0, 0.718], ["Mg", "4i", 0.4726, 0, 0.1986], ["Pt", "2a", 0, 0, 0], ["Si", "4i", 0.321, 0, 0.3172]], "relaxed_in": "r²SCAN", "starting_structure": "a calculated one from the Alexandria database"}, "values": {"plasma_frequency_eV": 3.37, "rms_fermi_velocity_1e5_m_per_s": 6.33, "resistivity_times_mean_free_path_1e-16_ohm_m2": 28.9, "lowest_plasma_frequency_eV": 2.96, "highest_plasma_frequency_eV": 3.88, "resistivity_times_mean_free_path_along_best_axis_1e-16_ohm_m2": 22.8, "resistivity_times_mean_free_path_along_worst_axis_1e-16_ohm_m2": 36.2}, "ground_state": {"method": "r²SCAN", "program": "dft", "energy_above_hull_meV_per_atom": 89, "magnetic_order": "none"}, "notes_on_the_results": {"notes": ["The plasma frequency is 3.88 eV along b, 3.20 along a and 2.96 normal to the ab plane, with a root mean square of 3.37. On their own k-mesh, these sums have 0.21 states per eV and atom at the Fermi level.", "The resistivity times λ is 22.8 × 10⁻¹⁶ Ω m² along b, 31.1 at 18° from a and 36.2 at 18° from the normal to the ab plane, with a harmonic mean of 28.9."]}, "run_times": {"this_property": ["r²SCAN single point with band energies, 5 runs (11 atoms, 243 k-points): from 10 s (bands at 296 k-points) to 17 s (bands at 783 k-points) on 16 vCPUs, summing to 62 s.", "BoltzTraP2, band interpolation and Boltzmann transport, 3 runs (11 atoms, 5 bands): from 5 s (112 irreducible k-points) to 7 s (296 irreducible k-points) on 4 vCPUs, summing to 18 s.", "Together these used 18 vCPU-minutes."]}}